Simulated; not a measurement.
{"property": "capture of carriers at a defect's level", "host": "Hf₀.₅Zr₀.₅O₂ in hafnia's polar orthorhombic form, with Hf and Zr in alternate (001) planes", "formula": "HfZrO4", "space_group": "Pc", "defect": "Ta on a site of Hf", "symbol": "Ta_Hf", "level": "(0/-1)", "series": ["Capture at the levels of Ta_Hf in Hf₀.₅Zr₀.₅O₂ in hafnia's polar orthorhombic form, with Hf and Zr in alternate (001) planes", "Capture at the (0/-1) level of Ta_Hf in Hf₀.₅Zr₀.₅O₂ in hafnia's polar orthorhombic form, with Hf and Zr in alternate (001) planes, alone and with a neighbouring defect", "Capture at the (0/-1) level of defects on a site of Hf in Hf₀.₅Zr₀.₅O₂ in hafnia's polar orthorhombic form, with Hf and Zr in alternate (001) planes", "Capture at the (0/-1) level of Ta on a cation's site, in several hosts"], "method": "Every value is calculated by DFT, and not measured, in our plane-wave PAW DFT code. Each is under its method's name: the screened hybrid HSE06; DD-r²SCAN, which is r²SCAN with a share of 1/ε∞ = 0.205 of unscreened exact exchange; the middle-range hybrid HISS; or plain r²SCAN, whose gap is too narrow. The cell has 144 sites, on r²SCAN's lattice, with one mean-value k-point and smooth cutoffs centred on 510 eV (HSE06 and HISS) and 540 eV (DD-r²SCAN and r²SCAN). Each charge's start came from a search of many sites, shapes and spins in r²SCAN and HSE06, on an earlier build. HSE06 relaxed those starts. To find two states that a downhill path joins, one charge's structure is then given the other charge and relaxed. Each method relaxed both states at those spins, and followed each along the line through the minima, with closed shells kept unpolarised. Lower electronic states were searched for at both minima's structures, and not at the other points. The points take a looser SCF tolerance than the default, which moved a test's energy by under 0.2 meV. Where the carrier leaves its orbital on the defect, the difference of the two curves is extended as a straight line. Levels have Kumagai and Oba's correction (Phys. Rev. B 89, 195205), and count from that method's own band edges. The ions beyond the cell are added, as a second vibration that a point charge displaces, to the relaxation energies, Huang–Rhys factors, light, barriers and cross-sections. Cross-sections follow Alkauskas, Yan and Van de Walle (Phys. Rev. B 90, 075202), on each method's anharmonic curves. All take HSE06's electron–phonon coupling with the bands within 26 meV of the edge, uncorrected for the cell's charge, and a point charge's Sommerfeld factor at HSE06's harmonic mean mass. That analysis is by our own code. There is no spin–orbit coupling, dispersion term, vibrational entropy or narrowing of the gap by vibrations.", "lab_check": {"result": "This kind missed most of the marks that were set before it was compared with measurements. Only its levels passed. The figures are HSE06's, mostly for Si, Ge and GaN, and no gate oxide or silicon nitride was checked.", "levels": "Passed in HSE06 and DD-r²SCAN, and missed in the other two. 55 of 57 were found, and missed by 0.13 eV on average (10% of the gap), and by up to 0.67. DD-r²SCAN's missed by 0.13, HISS's by 0.18 and r²SCAN's by 0.28. Differences within a host missed by 0.14 eV, which is 90% of their mean size, though those over 0.2 eV had the right sign in 93% of pairs. The only three in oxides (Ga₂O₃ and ZnO) were all about 0.4 eV too shallow (34 to 71% of their depth). HSE06's gaps of GaN and AlN are 8% too narrow, and the other hybrids' 5 to 16% too wide. Oxides' gaps may be further off.", "relaxation_energies": "Missed. 20 were too large by 0.17 eV on average (53% of the measured mean), as an offset and not a factor, and the other hybrids' were larger still. In GaN about 0.07 eV of that comes from how the measured ones are defined. Changes within a host were good to 28%, and those over 0.1 eV had the right sign in 96% of pairs. Ten phonon energies were 37% too low, largely as they leave out the ions beyond the cell.", "light": "Missed. All 16 energies were too low, by 0.45 eV on average (17%; DD-r²SCAN's missed by 12% and HISS's by 11%) and by up to 1.3 in ZnO, though changes over 0.2 eV within a host all had the right sign. Ten widths in GaN were within 11% on average, but their order was unreliable.", "cross_sections": "Missed badly. 30 of 44 got a value. The 16 that release under three times their relaxation energy were off by a median factor of 10, and by up to 10⁵. The other 14 were off by a median factor of about 6,000, and by up to 10¹⁰ or more, nearly all too low, as were all 7 at attractive centres.", "barriers": "Missed. The cross-sections' own had a value for only 11, which missed by 0.02 eV on average, or as much as their size. Of the 16 classical barriers on the curves, 8 were under 0.1 eV, and the rest were 0.12 to 2.3 eV. So a high barrier or a small cross-section here doesn't show that the real capture is slow."}, "known_error": "A random sample, of 69 levels of 25 defects, was repeated in HSE06 in a cell about twice as large, at one k-point. In gaps over 2 eV the levels moved by 0.3% of the gap on average, the relaxation energies by 1.5% of their mean and the barriers by 5% of theirs. In narrower gaps those were 1.3%, 7% and 27%, the last mostly in a few cases. Cross-sections typically moved under twofold, but at worst by over 10⁵ (in Ge). By the later, fuller set of those repeats, about one in nine distances between the minima, and one in seven Huang–Rhys factors, moved by 10% or more. Searching 26 crossings in all coordinates changed their barriers by about 20% of their mean, and lowered 5 by over 0.1 eV. In a small cell, VASP's HSE06 repeated 172 sums of the two relaxation energies to 0.3% of their mean in the wider gaps, and to 0.5% in the narrower. In one more it ended in another electronic state, and was 55% higher. A barrier that rests on an extended curve is rough. Searching 61 defects again, with three times the random moves, found a lower state at 7 of their 183 stable charges (4%).", "definitions": "Q is the mass-weighted distance along the straight line from the higher charge's minimum (x = 0) to the lower's (x = 1). A charge's relaxation energy is its energy at the other's structure above its own minimum. Its phonon energy is from the cell's curvature along Q about that minimum, and its Huang–Rhys factor counts the phonons in its relaxation. A barrier on the curves is the least classical energy at which the two states meet, with the carrier at its band's edge. Tunnelling or a crossing off the line can make a real activation energy far lower, and a repulsive centre's field adds to it. Marcus's is (released − λ)²/4λ, for the mean relaxation energy λ, where the two are within twofold. A capture is inverted if it releases more than the final charge's relaxation energy. Light's energies are vertical ones, between the level and that band's edge. They're given where they lie in the gap and both charges keep the carrier on the defect, and don't show that it glows. A width is at half height, for a Gaussian. It takes one vibration along the line for all those in the cell, and so is narrower than they would give wherever soft and stiff ones both take part. A cross-section is for direct capture by many phonons alone, into one final structure, and is the coefficient over √(3kT/m), with the density-of-states mass. It leaves out capture through excited or hydrogen-like states, other vibrations, Auger capture and light, so a real one can be far larger. The carrier is taken to be in its band, though many oxides trap holes by themselves. A host's atom between the sites, with an empty site beside it, has sometimes just swung aside by about 1 Å, with its bonds whole. A small v is a vacancy.", "notes_with_values_in_HSE06_unless_they_name_another_method": ["In this host HSE06 traps a hole with no defect, about 0.35 eV from its band's edge. So a defect binds one only by as much as its level is deeper than that."], "band_gap_eV": {"HSE06": 5.62, "DD-r²SCAN": 6.33, "HISS": 6.49, "r²SCAN": 4.47}, "level_above_valence_band_eV": {"HSE06": 5.09, "DD-r²SCAN": 5.42, "HISS": 5.75, "r²SCAN": 4.22}, "distance_between_the_minima_u½Å": {"HSE06": 1.45, "DD-r²SCAN": 1.41, "HISS": 1.37, "r²SCAN": 1.4}, "longest_move_of_an_atom_Å": {"HSE06": 0.15, "DD-r²SCAN": 0.15, "HISS": 0.14, "r²SCAN": 0.15}, "part_of_each_relaxation_energy_from_ions_beyond_the_cell_eV": 0.29, "states": [{"charge": 0, "net_spin_μB": 1, "structure_in_HSE06": "One Ta lies on a 7-fold site of Hf, with 7 O at 2.04 to 2.27 Å.", "relaxation_energy_eV": {"HSE06": 0.84, "DD-r²SCAN": 0.89, "HISS": 0.95, "r²SCAN": 0.71}, "phonon_energy_meV": {"HSE06": 47, "DD-r²SCAN": 51, "HISS": 55, "r²SCAN": 42}, "Huang_Rhys_factor": {"HSE06": 15.0, "DD-r²SCAN": 15.0, "HISS": 16.0, "r²SCAN": 14.0}}, {"charge": -1, "net_spin_μB": 2, "structure_in_HSE06": "One Ta lies on a 7-fold site of Hf, with 7 O at 2.11 to 2.30 Å.", "relaxation_is_a_rough_one_from_an_extended_curve_in": "r²SCAN", "relaxation_energy_eV": {"HSE06": 0.72, "DD-r²SCAN": 0.79, "HISS": 0.87, "r²SCAN": 0.57}, "phonon_energy_meV": {"HSE06": 44, "DD-r²SCAN": 48, "HISS": 52, "r²SCAN": 37}, "Huang_Rhys_factor": {"HSE06": 13.0, "DD-r²SCAN": 14.0, "HISS": 15.0, "r²SCAN": 11.0}}], "electron_capture": {"reaction": "Ta_Hf(0) + e⁻ → Ta_Hf(-1)", "centre": "neutral", "energy_released_eV": {"HSE06": 0.53, "DD-r²SCAN": 0.92, "HISS": 0.74, "r²SCAN": 0.25}, "barrier_rests_on_an_extended_curve_in": "DD-r²SCAN and r²SCAN", "barrier_on_the_curves_eV": {"HSE06": 0.01, "DD-r²SCAN": 0.01, "HISS": 0.01, "r²SCAN": 0.05}, "Marcus's_barrier_eV": {"HSE06": 0.02, "DD-r²SCAN": 0.0, "HISS": 0.01, "r²SCAN": 0.06}, "emitted_light_eV": {"DD-r²SCAN": 0.12}, "absorbed_light_that_frees_the_carrier_eV": {"HSE06": 1.37, "DD-r²SCAN": 1.81, "HISS": 1.69, "r²SCAN": 0.96}, "doubts_on_the_cross_section": "The coupling is that of one of several orbitals of nearly the same energy, so the carrier's own may differ.", "direct_multiphonon_cross_section_at_300_K_cm²": {"HSE06": 4.4e-15, "DD-r²SCAN": 5.9e-15, "HISS": 4.5e-15, "r²SCAN": 1.2e-15}, "its_range_among_the_hybrids_in_decades": 0.1, "in_HSE06": {"coupling_eV_per_u½Å": 0.032, "coupling_taken_at": "Ta_Hf(-1)", "Sommerfeld_factor_at_300_K": 1.0, "coefficient_at_300_K_cm³_per_s": 3.8e-08, "cross_section_cm²": {"150 K": 6.5e-15, "450 K": 3.3e-15}, "its_activation_energy_near_300_K_eV": -0.02}}, "hole_capture": {"reaction": "Ta_Hf(-1) + h⁺ → Ta_Hf(0)", "centre": "attractive", "energy_released_eV": {"HSE06": 5.09, "DD-r²SCAN": 5.42, "HISS": 5.75, "r²SCAN": 4.22}, "barrier_rests_on_an_extended_curve_in": "HSE06, DD-r²SCAN, HISS and r²SCAN", "barrier_on_the_curves_eV": {"HSE06": "over 2.5", "DD-r²SCAN": "over 2.5", "HISS": "over 2.5", "r²SCAN": "over 2.5"}, "Marcus's_barrier_eV": {"HSE06": "over 2.5", "DD-r²SCAN": "over 2.5", "HISS": "over 2.5", "r²SCAN": "over 2.5"}, "emitted_light_eV": {"HSE06": 4.25, "DD-r²SCAN": 4.52, "HISS": 4.8, "r²SCAN": 3.51}, "its_width_at_0_K_eV": {"HSE06": 0.53, "DD-r²SCAN": 0.55, "HISS": 0.58, "r²SCAN": 0.5}, "absorbed_light_that_frees_the_carrier_eV": {"DD-r²SCAN": 6.21}, "doubts_on_the_cross_section": "In HSE06 the capture releases over three times its relaxation energy, where one vibration gives far too little, and other routes usually take over. The coupling along the line is very weak, as it is where symmetry forbids it, so other vibrations, or a band just past the edge, may carry the capture. An attractive centre often captures much faster through its hydrogen-like states.", "direct_multiphonon_cross_section_at_300_K_cm²": {"HSE06": "under 1e-24", "DD-r²SCAN": "under 1e-24", "HISS": "under 1e-24", "r²SCAN": "under 1e-24"}, "in_HSE06": {"coupling_eV_per_u½Å": 0.0024, "coupling_taken_at": "Ta_Hf(0)", "Sommerfeld_factor_at_300_K": 9.0}}, "agreement_between_methods": {"the_level_lies": {"in the gap's upper half": "HSE06, DD-r²SCAN, HISS and r²SCAN"}, "the_lower_barrier_on_the_curves_is": {"the electron's": "HSE06, DD-r²SCAN, HISS and r²SCAN"}, "the_electron's_capture_is": {"not inverted": "HSE06, HISS and r²SCAN", "inverted": "DD-r²SCAN"}, "the_hole's_capture_is": {"inverted": "HSE06, DD-r²SCAN, HISS and r²SCAN"}, "range_of_λ_among_the_hybrids_as_percent_of_its_mean": 16}, "atoms_in_HSE06": {"orbital_that_takes_the_carrier": "By Löwdin's projections at x = 0.5 and one k-point, which can make like atoms differ, it has 65% on Ta1 (mostly d), and 3% on the half of the atoms that is furthest from the defect.", "bonds_and_near_distances_that_change_most_Å_from_0_to_-1": ["Hf1–O3 2.285 → 2.162", "O3–Ta1 2.089 → 2.172", "O2–Ta1 2.035 → 2.111", "O1–Ta1 2.035 → 2.108", "Zr1–O4 2.146 → 2.081", "O4–Ta1 2.112 → 2.171"], "columns": "atom | place at x = 0, in Å from the defect's middle | move to x = 1, in Å | moments at x = 0 and 1, in μB | Bader charges likewise", "nearest_atoms": ["Ta1 | 0.00 0.00 0.00 | 0.02 -0.04 -0.01 | 0.71 1.30 | 2.70 2.29", "O1 | 0.47 0.97 1.73 | 0.04 0.04 0.03 | 0.01 0.02 | -1.35 -1.36", "O2 | -0.93 1.64 -0.77 | -0.01 0.05 0.02 | 0.03 0.04 | -1.36 -1.37", "O3 | 1.00 -1.32 -1.28 | 0.09 -0.12 0.00 | 0.02 0.05 | -1.37 -1.40", "O4 | 1.68 1.03 -0.77 | 0.04 0.03 -0.04 | 0.02 0.04 | -1.36 -1.37", "O5 | -1.41 -0.96 1.26 | -0.05 -0.01 0.00 | 0.03 0.04 | -1.37 -1.38", "O6 | 1.21 -1.39 1.25 | -0.01 -0.03 0.03 | 0.02 0.04 | -1.38 -1.38", "O7 | -1.60 -0.98 -1.27 | -0.02 -0.04 -0.03 | 0.01 0.03 | -1.38 -1.38", "Zr1 | 2.27 0.01 -2.56 | -0.03 0.01 0.03 | 0.01 0.06 | 2.74 2.72", "O8 | 0.51 1.01 -3.32 | 0.01 0.04 -0.05 | 0.00 0.02 | -1.37 -1.37", "Hf1 | 2.61 -2.36 -0.02 | 0.00 0.01 -0.01 | 0.01 0.02 | 2.78 2.77", "Zr2 | -0.37 2.69 2.52 | 0.01 -0.01 -0.01 | 0.00 0.02 | 2.75 2.73", "O9 | 1.70 -4.02 -0.77 | 0.03 -0.05 0.04 | 0.00 0.00 | -1.38 -1.38"]}, "curves_in_HSE06": {"columns": "x | Q in u½Å | the cell's energy in eV above its own minimum, of Ta_Hf(0) | of Ta_Hf(-1). Brackets mark a point that the curve leaves out, as one charge's electrons are changing their state there or before it, and a dash one that wasn't obtained.", "points": ["-2.38 | -3.46 | 2.514 | –", "-1.60 | -2.33 | 1.363 | –", "-1.04 | -1.51 | 0.596 | –", "-0.50 | -0.73 | 0.140 | (0.664)", "0.00 | 0.00 | 0.000 | 0.430", "0.25 | 0.36 | 0.035 | 0.252", "0.50 | 0.73 | 0.139 | 0.115", "0.75 | 1.09 | 0.312 | 0.029", "1.00 | 1.45 | 0.554 | 0.000", "1.55 | 2.24 | (1.255) | 0.149", "2.09 | 3.03 | – | 0.610", "2.63 | 3.83 | – | 1.407", "3.20 | 4.65 | – | 2.607"]}, "host_crystal": {"primitive_cell_Å": ["0.0000 5.0511 0.0000", "-0.0077 0.0000 5.0781", "5.2654 0.0000 -0.0080"], "supercell_matrix": [[-2, 1, -1], [1, -2, -1], [-1, -2, 1]], "nearest_image_Å": 12.5, "means_over_directions_in_r²SCAN": {"optical_permittivity": 4.88, "static_permittivity": 23.6, "mean_longitudinal_optical_phonon_meV": 83}, "masses_of_one_band_and_valley_in_HSE06": {"electron": {"density_of_states": 1.8, "harmonic_mean": 1.8}, "hole": {"density_of_states": 2.5, "harmonic_mean": 1.7}}}, "run_times": ["HSE06 relaxation and search for lower electronic states in our DFT code, 3 runs (144 atoms): 29 to 100 s each on one H100.", "HSE06 in our DFT code: both charges' relaxations, the points of both curves, and the searches for lower electronic states (144 atoms): 298 s on one H100.", "HSE06 relaxation of the perfect supercell, and band edges in the primitive cell, in our DFT code (144 atoms): 24 s on one H200.", "HSE06 electron–phonon couplings with the band edges in our DFT code (144 atoms): 210 s on one H100.", "DD-r²SCAN in our DFT code: both charges' relaxations, the points of both curves, and the searches for lower electronic states (144 atoms): 335 s on one H100.", "DD-r²SCAN relaxation of the perfect supercell, and band edges in the primitive cell, in our DFT code (144 atoms): 24 s on one H200.", "HISS in our DFT code: both charges' relaxations, the points of both curves, and the searches for lower electronic states (144 atoms): 376 s on one H100.", "HISS relaxation of the perfect supercell, and band edges in the primitive cell, in our DFT code (144 atoms): 34 s on one H200.", "r²SCAN in our DFT code: both charges' relaxations, the points of both curves, and the searches for lower electronic states (144 atoms): 1,292 s on 32 vCPUs (AMD EPYC 9755).", "r²SCAN relaxation of the perfect supercell, and band edges in the primitive cell, in our DFT code (144 atoms): 17 s on 32 vCPUs (AMD EPYC)."]}